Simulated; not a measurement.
{"material": "amorphous Al₅₈Si₄₂ oxynitride with 50% N", "nominal_atomic_percent": {"Al": 24.49, "N": 28.89, "O": 28.89, "Si": 17.74}, "how_its_cells_were_made": "The learned potential PET-MAD-S 1.6 cooled 6 melts of about 99 atoms (starting temperature 3700 to 4200 K) at 81 to 93 K/ps, with its pressure corrected to DFT's, to 45% of their starting temperature, and then to 300 K in a few ps. VASP, in r²SCAN+rVV10 without spin, then relaxed each glass's atoms and volume at 0 K. Springs kept the hot anions from pairing. So fast a quench leaves more disorder than a real glass has, and the composition may really crystallise or unmix.", "cell": "Number 3 of 6. One cell's values scatter about the glass's.", "atoms_in_the_cell": {"Al": 24, "N": 28, "O": 28, "Si": 17}, "structure": {"method": "A learned potential's quench, last relaxed in r²SCAN+rVV10 by our DFT code.", "cubic_cell_side_angstrom": 10.249, "positions_angstrom": {"Al": [[5.99, 5.59, 4.75], [1.38, 8.82, 7.62], [8.94, 5.3, 3.39], [0.52, 5.35, 0.51], [8.91, 9.45, 7.76], [7.85, 6.33, 0.53], [4.08, 8.65, 7.86], [6.81, 9.96, 5.58], [5.59, 8.56, 0.91], [10.06, 9.15, 4.74], [4.96, 6.0, 1.94], [7.51, 7.88, 3.23], [4.46, 1.54, 8.01], [5.83, 3.75, 10.15], [5.87, 1.05, 0.64], [2.58, 7.49, 10.17], [2.14, 7.02, 2.98], [2.11, 4.22, 2.7], [7.33, 4.6, 7.49], [9.96, 3.03, 9.07], [4.54, 5.86, 9.08], [7.52, 1.57, 8.02], [1.88, 4.97, 7.98], [3.04, 3.62, 5.88]], "N": [[8.75, 6.95, 2.14], [4.34, 2.61, 6.51], [6.89, 9.94, 1.28], [9.83, 4.82, 5.0], [10.05, 8.19, 8.34], [7.2, 7.91, 9.85], [9.28, 5.72, 9.73], [0.64, 8.67, 3.14], [5.78, 7.65, 2.57], [2.49, 2.86, 1.55], [4.64, 6.84, 4.94], [1.24, 7.06, 1.14], [7.55, 6.46, 4.53], [1.97, 0.14, 1.25], [0.66, 9.88, 6.26], [2.11, 3.53, 4.35], [1.83, 6.52, 4.79], [5.88, 2.68, 1.36], [3.28, 8.48, 3.11], [7.99, 6.37, 7.4], [3.16, 1.68, 9.35], [7.36, 8.69, 6.94], [5.18, 7.23, 8.05], [8.17, 9.08, 4.56], [0.26, 4.59, 2.17], [1.32, 4.04, 9.52], [8.09, 3.74, 2.79], [2.62, 9.04, 9.09]], "O": [[6.45, 4.2, 5.92], [8.34, 3.21, 8.03], [0.37, 1.67, 8.16], [10.14, 2.13, 5.4], [2.8, 7.98, 6.75], [5.94, 2.4, 4.08], [3.28, 5.28, 6.69], [4.53, 10.02, 0.41], [1.44, 3.65, 6.76], [6.31, 5.4, 0.79], [9.16, 2.83, 0.35], [9.5, 9.12, 0.75], [8.71, 0.72, 6.89], [6.63, 1.43, 6.35], [2.08, 0.78, 3.6], [0.05, 1.88, 2.47], [3.2, 5.63, 2.41], [4.33, 7.13, 0.45], [9.76, 7.49, 5.58], [5.39, 9.48, 4.67], [2.71, 6.23, 8.95], [0.49, 5.93, 7.3], [6.02, 4.7, 8.64], [4.03, 4.21, 9.94], [5.61, 4.75, 3.22], [4.8, 10.15, 7.59], [6.02, 1.9, 9.08], [8.13, 0.14, 9.12]], "Si": [[9.5, 6.61, 8.32], [6.44, 3.32, 2.79], [6.79, 7.56, 8.16], [2.72, 3.14, 10.15], [2.1, 9.6, 2.81], [3.2, 6.68, 5.77], [0.67, 3.53, 5.22], [8.0, 9.41, 0.2], [0.41, 6.13, 5.59], [4.77, 8.23, 3.87], [9.46, 3.18, 1.91], [8.06, 7.55, 5.75], [10.12, 7.99, 1.73], [1.63, 1.57, 2.2], [0.04, 1.15, 6.67], [5.76, 2.64, 5.66], [2.96, 0.16, 10.12]]}}, "density": {"method": "The volume that VASP's r²SCAN+rVV10 gave after the learned potential's quench.", "known_error": "It was 4% from the measured density (root mean square) in 45 oxide glasses and dense films.", "g_per_cm3": 3.03}, "thermal_conductivity": {"method": "Calculated by the harmonic theory of Allen and Feldman, in r²SCAN+rVV10 without spin, by our plane-wave PAW DFT code. That relaxed the cell's atoms again at its volume, to 0.003 eV/Å, and found its force constants by perturbation theory, at 500 eV and Γ. They were interpolated to 4×4×4 wavevectors, with the long-ranged forces of the Born charges. A mode's diffusivity sums its couplings to the others by the heat flux, and we gave that sum's delta function a Gaussian's standard deviation of 1.7 meV, which is four spacings of the lower half of the modes. The modes have Bose–Einstein statistics, and the structure is frozen at every temperature. Anharmonicity, the long free paths of sound waves, any electrons' heat and a film's interfaces are left out.", "known_error": "It usually reads low, and it failed its check on films. For about 55 bulk oxide glasses at room temperature, it gave a median 0.8 of the measured value, and 0.65 to 1.1 for eight in ten. About a quarter of those were measured as diffusivities, which we multiplied by our own heat capacities. For 19 oxide and nitride films the median was 0.8 too, but that range was 0.5 to 1.6, and it predicted the changes between one laboratory's films no better than assuming none. In–Zn and In–Ga–Zn oxides read 0.45 to 0.75, and no oxide of Hf or Zr could be checked. Other temperatures are nearly unchecked, and the cold values can be much lower still, as Si₃N₄'s was at 100 K.", "cautions": ["Some of these results are doubtful; see the notes after them."], "at_300_k_w_per_m_k": 1.35, "along_x_y_and_z_at_300_k_w_per_m_k": [1.36, 1.39, 1.29], "by_temperature_w_per_m_k": {"100 K": 0.508, "150 K": 0.811, "200 K": 1.04, "250 K": 1.22, "300 K": 1.35, "400 K": 1.52, "500 K": 1.62, "600 K": 1.68}, "notes_on_the_results": {"cautions": ["In this cell, halving or doubling the Gaussian changes the value at 100 K by 15%."]}}, "dielectric_response": {"method": "Perturbation theory in r²SCAN+rVV10 by our DFT code, on a shifted 2×2×2 mesh, with the ions' part from the harmonic modes at Γ. One soft mode can dominate that part in a cell.", "known_error": "These weren't themselves checked against measurements. In 356 oxide cells both constants were a median 2% above those of a method in VASP, whose static constant erred by about 25% against measured oxides. That one was 1.6 to 1.8 times too high for five of nine films with much La or Zr, and only 0.4 to 0.6 of the four highest measured constants, those of Nb₂O₅, SrTa₂O₆, LaLuO₃ and a bismuth borate.", "electronic_dielectric_constant": 3.38, "static_dielectric_constant": 8.31, "mean_born_charges_e": {"Al": 2.76, "N": -2.28, "O": -1.97, "Si": 3.11}}, "run_times": ["r²SCAN+rVV10 relaxation, perturbation theory with a field and Allen–Feldman sums in our DFT code (97 atoms): 333 s on 16 vCPUs (AMD EPYC)."]}